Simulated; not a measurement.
{"formula": "Na3Mn2Te4", "space_group": "C2/c", "property": "magnetic ground state among collinear orders", "method": {"name": "r²SCAN+rVV10", "program": "dft", "known_error": "On metals of V to Ni other than oxides and halides in our tests, it told rightly whether a magnet has a net moment or is an antiferromagnet in 82 of 96, made strong magnets' net moments 14% too large on average, and gave moments to 13 of 22 that have no magnetic order. Its competing phases and elements may have used any of our builds. Put on one zero, their energies agreed within 0.13 meV per atom in nine of ten, but about one magnetic run in fifty ended in another state."}, "notes": ["The moments are spins alone, and a site's is that within a sphere whose radius is about 0.4 of its atom's shortest bond.", "A label such as Te2 counts that element's sites, in the structure's order.", "The values with spin–orbit coupling rest on a further run, with no atom moved and the spins started along c. All the others leave it out.", "Plain r²SCAN's moments in the antiferromagnetic metals that we tested were about right where the measured ones are large, but 1 to 2 μB too high where those are about 2 μB or less. Plain r²SCAN also gives moments, small or large, to many metals that have no magnetic order."], "caution": "Some of these results are doubtful; see the notes after them.", "values": {"magnetic_order": "antiferromagnetic", "kind_of_order_is_decided_in_this_method": true, "net_moment_μB_per_formula_unit": 0.0, "site_moments_μB": {"Mn": [4.13, -4.13], "Te2": [0.08, -0.08]}, "with_spin_orbit": {"sizes_of_spin_moments_μB": {"Mn": 4.13}}, "without_it_on_the_same_k_points": {"sizes_of_spin_moments_μB": {"Mn": 4.13}}, "list_of_orders": [{"order": "the ground state's order (spins opposed in all of the Mn–Mn pairs at 3.22 Å, none at 4.44 Å and all at 6.39 Å)", "energy_meV_per_magnetic_atom": -60}, {"order": "spins opposed in all of the Mn–Mn pairs at 3.22 Å, none at 4.44 Å and half at 6.39 Å", "energy_meV_per_magnetic_atom": -55}, {"order": "spins opposed in all of the Mn–Mn pairs at 3.22 Å, all at 4.44 Å and half at 6.39 Å", "energy_meV_per_magnetic_atom": -0.1}, {"order": "parallel spins", "energy_meV_per_magnetic_atom": 0}]}, "structure": {"cell": {"a": 14.192, "b": 11.022, "c": 6.729, "beta": 93.49}, "sites": [["Na", "4e", 0, 0.1082, 0.25], ["Na", "8f", 0.1216, 0.3722, 0.9824], ["Mn", "8f", 0.2084, 0.1322, 0.5711], ["Te", "8f", 0.1085, 0.3343, 0.4882], ["Te", "8f", 0.1532, 0.0857, 0.9367]], "relaxed_in": "r²SCAN+rVV10", "starting_structure": "a calculated one from the Alexandria database"}, "ground_state": {"method": "r²SCAN+rVV10", "program": "dft", "energy_above_hull_meV_per_atom": 36}, "notes_on_the_results": {"notes": ["By their coarse meshes of k-points, the list's energies can be several meV off.", "Spins are opposed in all of the Mn–Mn pairs at 3.03 Å. The spins form alternating (1 0 −1) layers, 1.4 to 1.7 Å apart.", "This is the lowest state found from ten collinear starts. The list's distances and energies, per Mn, are from rougher runs with fewer k-points, on the structure relaxed from parallel spins. With the two compared states relaxed and with the full k-points, this state lies 78 meV per Mn below parallel spins. The list leaves out further states, from +6.2 up.", "The ground state's bands, in r²SCAN+rVV10, touch or overlap only slightly, and that functional can close a real gap."]}}